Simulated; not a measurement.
{"formula": "Ga7AlAs8", "space_group": "F-43m", "property": "a calculation that gave no result", "of": {"calculation": "a search for hops in a learned potential", "settings": {"ion": "As", "by": "interstitial"}}, "method": {"name": "a search for hops in a learned potential, for the crystal as relaxed in r²SCAN", "program": "UPET 0.3.1, and the DFT code"}, "structure": {"cell": {"a": 11.337}, "sites": [["Ga", "4a", 0, 0, 0], ["Ga", "24g", 0.0002, 0.25, 0.25], ["Al", "4b", 0.5, 0.5, 0.5], ["As", "16e", 0.3751, 0.3751, 0.3751], ["As", "16e", 0.875, 0.875, 0.875]], "relaxed_in": "r²SCAN", "starting_structure": "an ordered model of a disordered alloy, made by putting other elements into a structure from the Materials Project or the Crystallography Open Database and relaxing it with the learned potential PET-OMat"}, "ground_state": {"method": "r²SCAN", "program": "dft", "energy_above_hull_meV_per_atom": 1, "magnetic_order": "none"}, "notes_on_the_results": {"notes": ["No barrier is given for interstitial As, since the search in the learned potential failed to reach the saddle of a hop that may decide the barrier, and a second search, in PET-OMat, gave no sound path either. So DFT had no sound path to calculate. The search ran in the learned potential PET-MAD, in a supercell of 64 atoms that repeats every 11.3 Å, with the crystal's lattice held. The interstitial and its saddles were then relaxed again in a cell of 256 atoms (19.6 Å), whose energies are given. The potential has no notion of charge. The interstitial can rest in several forms. Form A is a pair of As atoms 2.36 Å apart that share one As1 site. Form B, which is 0.14 eV higher, is a pair of As atoms 2.36 Å apart that share one As2 site. Form C, which is 0.05 eV higher, is at (0.10, 0.19, 0.69), with 1 Ga at 2.29 Å and 2 As at 2.43 Å. Form D, which is 0.17 eV higher, is a pair of As atoms 2.36 Å apart that share one As2 site. Energies are counted from the interstitial's lowest form. The interstitial's lowest hops are one from form A to form A, of 1.85 Å along ⟨110⟩, with its saddle at 0.35 eV; one from form C to form B, in which 2 atoms move together, by 1.84 and 1.27 Å, at 0.43 eV; one from form C to form D, in which 2 atoms move together, by 1.44 and 1.26 Å, at 0.44 eV; one from form B to form D, of 1.88 Å along ⟨110⟩, at 0.46 eV; one from form D to form D, in which 3 atoms move together, by 1.69, 1.30 and 1.30 Å, at 0.50 eV. Of 39 candidate hops, 13 were followed to a saddle, and 6 of those proved to be several hops in a row. As the potential relaxes them, without DFT, the hops that it followed to a saddle cross the crystal in all three directions at 0.50 eV, which is at best an upper limit. That figure doesn't count as a value. Halfway along, and roughly relaxed by the potential in the smaller cell, 2 hops whose saddles weren't reached lie at 0.29 eV and 0.30 eV. The search broke down there, so that is no result. Their bands had their highest images at 1.18 eV and 31.77 eV when given up, which is no result either. The search was then repeated with PET-OMat as the potential. As the potential relaxes them, without DFT, the hops that it followed to a saddle cross the crystal in the (111) plane at 0.32 eV. That figure doesn't count as a value. Every barrier, place, length and energy here, but the perfect crystal's, comes from structures that the learned potential relaxed and DFT didn't. Fixed settings of the search for hops, unless a run says otherwise: BFGS relaxes the defect's forms to 0.015 eV/Å or for 150 steps, whichever comes first. A band starts with 5 to 9 images between its ends, and has springs of 1 eV/Å² and the improved tangent. FIRE moves it to 0.3 eV/Å or for 25 steps, and then, with its top image climbing and looser limits for the others, to 0.04 eV/Å or for 80 steps. A band that passes a resting place is split there. A top image that hasn't settled is then moved on its own, by BFGS. A hop is given up if its ends relax to other places, if over 0.12 eV/Å is left on its top image, or if an atom jumps over 2.2 Å between images. In a larger cell BFGS relaxes each form and saddle to 0.01 eV/Å or for 110 steps, with a saddle kept from moving along its band. Any band still running 120 minutes into the search is stopped, and so is any relaxation at 180 minutes. Within one search, any second potential only recalculates the energies, with no atom moved, and its figures aren't given here.", "The remaining notes are on the crystal's structure and ground state.", "At its size, the gap in r²SCAN is typically 20 to 40% too narrow, by our tests, and can be under half the real one."]}, "run_times": {"this_calculation": ["The learned potential PET-MAD, relaxations and nudged elastic bands for an interstitial's hops (65 atoms, at least 13 paths, minima and saddles relaxed again with 257 atoms): 53 min on 16 vCPUs (AMD EPYC).", "The learned potential PET-OMat, relaxations and nudged elastic bands for an interstitial's hops (65 atoms, at least 8 paths, minima and saddles relaxed again with 257 atoms): 17 min on 16 vCPUs (AMD EPYC).", "Together these used 19 vCPU-hours."]}}